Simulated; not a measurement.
{"formula": "NdCoIn5", "space_group": "P4/mmm", "property": "electric field gradients and quadrupole couplings", "method": {"name": "r²SCAN", "program": "our DFT code", "known_error": "In our tests on 74 crystals, none a known magnet or with a U, 83 quadrupole couplings lay typically 10% from the measured ones, but small ones can be far off, and in four salts with nearly degenerate d orbitals Fe's Mössbauer splittings were mostly 1.6 to 3 times too large."}, "notes": ["The gradients are for atoms at rest. Vzz is the tensor's principal value of largest size. A coupling is the size of eQVzz/h, for the isotope's tabulated quadrupole moment Q (Stone, IAEA, INDC(NDS)-0833, 2021). A site's number counts its element's sites in the structure's order.", "Spin–orbit coupling is left out, which can move the gradients at and beside In. In our tests it moved some heavy elements' by next to nothing, and Bi's in Bi₂Se₃ by over half.", "The gradients are those of the magnetic state, whose order, uneven filling of the orbitals or slight distortion can give a site a gradient or an asymmetry that the structure's symmetry forbids. Where it makes a site's atoms differ, the largest is given. An NQR line leaves out the hyperfine field of that order, which would split it.", "In our tests on five metals of lanthanides with 4f in the core, each relaxed in both codes, our DFT code's and VASP's gradients at atoms other than the lanthanide and Pt differed by up to a quarter, and small ones and their asymmetries by more.", "Any hyperfine field from the 4f moments of Nd is left out.", "The remaining notes are on the crystal's structure and ground state.", "Nd is calculated as trivalent, with its 4f electrons held in the core, so their moment and levels are left out. Its PAW file is pslibrary's, regenerated with an added f projector that was set by agreement with VASP.", "r²SCAN puts the magnetic metals Cr, Fe and Co too low in energy beside many of their compounds, so one that has been made can seem unstable, most of all where that element is among its competing phases."], "caution": "Some of these results are doubtful; see the notes after them.", "values": {"sites": {"Nd": {"Vzz_1e21_V_per_m2": null}, "Co": {"Vzz_1e21_V_per_m2": -0.07, "asymmetry": 0.0, "isotope": "59Co", "quadrupole_coupling_size_MHz": 0.702, "highest_NQR_line_MHz": 0.151}, "In1": {"Vzz_1e21_V_per_m2": 10.1, "asymmetry": 0.0, "Vzz_axis": "along c", "isotope": "115In", "quadrupole_coupling_size_MHz": 188, "highest_NQR_line_MHz": 31.3}, "In2": {"Vzz_1e21_V_per_m2": 19.7, "asymmetry": 0.42, "Vzz_axis": "at right angles to c", "isotope": "115In", "quadrupole_coupling_size_MHz": 368, "highest_NQR_line_MHz": 60.5}}}, "structure": {"cell": {"a": 4.584, "c": 7.558}, "sites": [["Nd", "1a", 0, 0, 0], ["Co", "1b", 0, 0, 0.5], ["In", "1c", 0.5, 0.5, 0], ["In", "4i", 0, 0.5, 0.3112]], "relaxed_in": "r²SCAN", "starting_structure": "a calculated one from the Materials Project"}, "ground_state": {"method": "r²SCAN", "program": "our DFT code", "energy_above_hull_meV_per_atom": 4, "magnetic_order_without_4f_moments": "antiferromagnetic", "kind_of_order_is_decided_in_this_method": false}, "notes_on_the_results": {"notes": ["In 10²¹ V/m², Vzz comes out as +1.07 (asymmetry 0.00) at Nd. That isn't given as a value, since the 4f electrons are frozen as a round shell, which leaves out their own gradient.", "By Löwdin's projections, In1's p orbital along the axis of Vzz holds 0.61 electrons, and the two across it 0.71 each on average; In2's p orbital along the axis of Vzz holds 0.52 electrons, and the two across it 0.76 each on average. These counts move charge from anions to cations, so they compare only between sites with like neighbours, and to about 0.03 electron. In our tests such counts followed large changes of a gradient, but not always those of about 10%.", "At Co, a coarser mesh of k-points may change the gradient by up to a quarter, or by 0.04 × 10²¹ V/m² where it is small.", "The remaining notes are on the crystal's structure and ground state.", "The magnetic order is undecided, since the lowest states are too close to rank with confidence. Only some starts reach its moments, and DFT often gives such a metal moments that the real one lacks, so this one's may not be real."]}, "run_times": {"this_property": ["Our DFT code, r²SCAN single point with electric field gradients, 2 runs (14 atoms, spin-polarised): 31 s (288 k-points) and 49 s (588 k-points) on 16 vCPUs (AMD EPYC).", "Our DFT code, r²SCAN single point (14 atoms, 288 k-points, spin-polarised): 98 s on 16 vCPUs (Intel Xeon).", "Together these used 47 vCPU-minutes."]}}